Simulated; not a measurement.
{"formula": "KHg2InBr8", "space_group": "P-1", "property": "relaxed structure and formation energy", "method": {"name": "r²SCAN+rVV10", "program": "dft"}, "notes": ["The values with spin–orbit coupling rest on a further run, with no atom moved. All the others leave it out.", "The hull is built from a list of measured and predicted phases of these elements, in the same method. Most of those were relaxed by a learned potential and then loosely by DFT, which in a few left the potential's cell as it was.", "A label such as Br1 counts that element's sites, in the structure's order.", "The formation energy is relative to bcc K, solid Hg, fcc In and solid Br₂.", "Our list of phases has no other structure of this formula, so none was compared.", "The gap of a halide in r²SCAN+rVV10 is typically 25 to 35% too narrow, by our tests."], "caution": "Some of these results are doubtful; see the notes after them.", "values": {"formation_energy_eV_per_atom": -0.91, "energy_above_hull_meV_per_atom": 35, "cohesive_energy_eV_per_atom": 2.32, "band_gap_eV": 2.33, "gap_is_direct": false, "least_direct_gap_eV": 2.47, "density_g_per_cm3": 5.11, "volume_Å3_per_atom": 32.31, "magnetic_order": "none", "formation_energy_with_spin_orbit_eV_per_atom": -0.906, "band_gap_with_spin_orbit_eV": 2.27, "least_direct_gap_with_spin_orbit_eV": 2.38, "dimensions_of_bonding": 3, "is_polar": false, "nearest_neighbours_Å": {"Hg–Br": 2.54, "In–Br": 2.6, "K–Br": 3.2}, "neighbours": {"K": "6 Br (2 at 3.20, 2 at 3.28 and 2 at 3.36 Å) [KBr₆ octahedron, angles 70 to 110°]", "Hg": "5 Br at 2.54 to 3.23 Å [distorted HgBr₅ square pyramid]", "In": "6 Br (2 at 2.60, 2 at 2.73 and 2 at 2.76 Å) [InBr₆ octahedron]", "Br1": "1 In at 2.76 Å, 1 Hg at 2.80 Å (In–Br–Hg 110°) and 1 K at 3.36 Å", "Br2": "1 In at 2.60 Å, 1 K at 3.20 Å and 1 Hg at 3.23 Å", "Br3": "1 Hg at 2.56 Å and 1 In at 2.73 Å (Hg–Br–In 95°)", "Br4": "2 Hg at 2.54 and 3.07 Å and 1 K at 3.28 Å"}, "shortest_distances_of_other_pairs_Å": {"Hg–In": 3.9}, "lowest_mixture_of_other_formulas": [{"formula": "KHgBr3", "space_group": "Pnma", "share_of_atoms": 0.417, "formation_energy_eV_per_atom": -1.136, "structure_is_by_analogy": true}, {"formula": "InBr3", "space_group": "C2/m", "share_of_atoms": 0.333, "formation_energy_eV_per_atom": -1.007, "structure_is_from": "the Materials Project"}, {"formula": "HgBr2", "space_group": "Cmc2_1", "share_of_atoms": 0.25, "formation_energy_eV_per_atom": -0.542, "structure_is_from": "the Materials Project"}], "energy_above_that_mixture_meV_per_atom": 35}, "structure": {"cell": {"a": 6.767, "b": 6.944, "c": 9.066, "alpha": 111.82, "beta": 91.38, "gamma": 99.92}, "sites": [["K", "1a", 0, 0, 0], ["Hg", "2i", 0.4926, 0.2447, 0.7892], ["In", "1b", 0, 0, 0.5], ["Br", "2i", 0.0889, 0.716, 0.2159], ["Br", "2i", 0.1618, 0.8103, 0.6564], ["Br", "2i", 0.3645, 0.2559, 0.5251], ["Br", "2i", 0.463, 0.2722, 0.0748]], "relaxed_in": "r²SCAN+rVV10", "before_relaxation": {"source": "a calculated one from the Alexandria database", "space_group": "P-1", "cell": {"a": 6.906, "b": 7.725, "c": 9.374, "alpha": 111.08, "beta": 92.07, "gamma": 96.89}, "sites": [["K", "1a", 0, 0, 0], ["Hg", "2i", 0.4636, 0.2675, 0.7926], ["In", "1b", 0, 0, 0.5], ["Br", "2i", 0.1449, 0.7799, 0.2306], ["Br", "2i", 0.2129, 0.8686, 0.666], ["Br", "2i", 0.3002, 0.2949, 0.5486], ["Br", "2i", 0.4272, 0.2906, 0.072]]}}, "notes_on_the_results": {"notes": ["DFT reaches this structure both by itself and after a learned potential has taken the relaxation's first steps. No distortion of lower symmetry was looked for, except any that an order of spins or orbitals brings, so the crystal may be unstable against one.", "The crystal's relaxation moved far from the starting structure.", "Through its 5 Br, Hg shares edges with 1 Hg and 1 In, and a corner with 1 In. Through its 6 Br, In shares edges with 2 Hg, and corners with 2 Hg. That count leaves out K.", "The strongest bonds, judged by their lengths, form a three-dimensional network, which would be layers without the Hg–Br bonds of 3.07 Å or more.", "No moments survive from a start with parallel spins.", "The band gap is indirect, from the zone-boundary point k = (0, 0.5, −0.5) to Γ. The least direct gap lies at Γ. Here k is in the reciprocal axes of the conventional cell."], "on_the_method": {"known_error": "On compounds with a large volume per atom in our tests, it missed measured formation enthalpies by 0.06 eV per atom and volumes by 1.7% on average. Its competing phases and elements may have used any of our builds. Put on one zero, their energies agreed within 0.13 meV per atom in nine of ten, but about one magnetic run in fifty ended in another state."}}, "run_times": {"relaxation_and_ground_state": ["The learned potential PET-MAD, first guess at the structure, which DFT may not use (12 atoms): 9 s on 4 vCPUs (AMD EPYC).", "r²SCAN+rVV10 single point, 2 runs (12 atoms, 24 k-points, spin-polarised): 9 to 10 s each on 16 vCPUs (Intel Xeon).", "r²SCAN+rVV10 single point (12 atoms, 18 k-points): 10 s on 4 vCPUs (Intel Xeon).", "r²SCAN+rVV10 relaxation, 4 runs (12 atoms): from 6 s (18 k-points, 2 steps) to 17 s (24 k-points, 10 steps) on 16 vCPUs (Intel Xeon), summing to 47 s.", "r²SCAN+rVV10 single point with band energies, 2 runs (12 atoms, 32 k-points): 7 s (bands at 21 k-points) and 14 s (bands at 104 k-points) on 16 vCPUs (Intel Xeon).", "r²SCAN+rVV10+SOC single point with band energies (12 atoms, 18 k-points, bands at 13 k-points): 16 s on 16 vCPUs (Intel Xeon).", "Together these used 29 vCPU-minutes."]}}